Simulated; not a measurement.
{"formula": "Cs2AgBr3Cl", "space_group": "Amm2", "property": "refractive index and optical absorption", "method": {"name": "r²SCAN+rVV10 by independent particles, moved to HSE06's gap, without excitons, local fields, phonons or spin–orbit coupling", "program": "dft", "known_error": "We have no test on magnets, and in our tests on 54 other crystals with direct gaps over 1.2 eV, it missed the refractive index measured below the gap by 3% on average."}, "notes": ["The onsets share the error of HSE06's gap. We have no test on such magnets, and in our tests on 44 magnetic insulators of 3d metals HSE06 missed the measured gap by 0.7 eV on average.", "The remaining notes are on the crystal's structure and ground state.", "r²SCAN+rVV10 can choose the wrong magnetic order, or give one to a crystal that really has none."], "caution": "Some of these results are doubtful; see the notes after them.", "structure": {"cell": {"a": 4.635, "b": 10.796, "c": 11.273}, "sites": [["Cs", "4d", 0, 0.2394, 0], ["Ag", "2b", 0.5, 0, 0.2522], ["Br", "2b", 0.5, 0, 0.48], ["Br", "4e", 0.5, 0.24, 0.2508], ["Cl", "2b", 0.5, 0, 0.0337]], "relaxed_in": "r²SCAN+rVV10", "starting_structure": "a calculated one from the Open Quantum Materials Database"}, "values": {"refractive_index_at_long_wavelengths": 1.99, "electronic_permittivity": 3.95, "refractive_index_at_589_nm": 1.81, "refractive_index_at_589_nm_by_polarisation": {"along a": 1.64, "along b": 1.96, "along c": 1.81}, "birefringence_at_long_wavelengths": 0.534, "birefringence_at_589_nm": 0.321, "abbe_number": null, "onset_of_direct_absorption_at_1_per_μm_eV": 1.42, "onset_above_band_gap_eV": 0.06, "onset_of_direct_absorption_at_10_per_μm_eV": 1.42, "direct_absorption_at_589_nm_per_μm": 0, "efficiency_of_an_ideal_solar_cell_0.5_μm_thick_by_direct_absorption_percent": 17.8}, "ground_state": {"method": "r²SCAN+rVV10", "program": "dft", "energy_above_hull_meV_per_atom": 80, "magnetic_order": "antiferromagnetic"}, "notes_on_the_results": {"notes": ["Every transition is moved up by 0.82 eV, which makes the least direct gap 1.42 eV, as in HSE06. The band gap in HSE06 is 1.36 eV, and without phonons nothing is absorbed between the two.", "The transition across r²SCAN+rVV10's least direct gap is forbidden or nearly so: its Kane energy 2|p|²/m is under 0.01 eV. The first transition at that point whose mean Kane energy is 1 eV or more lies 2.33 eV higher. But absorption is strong just above that gap, so the transition across the least direct gap doesn't describe the edge.", "Some polarisation reaches 1 per μm at 1.42 eV, but from 4.32 to 5.28 eV none does, and only at 5.62 eV do they all. By axis, it is first reached at 5.62 eV along a, 1.42 eV along b and 1.42 eV along c. In between, the strongest absorption falls back to 0.00 per μm, at 1.82 eV.", "Up to 8 eV, the mean ε₂, smoothed by 0.1 eV, has peaks of 2.4 at 2.7 eV, 4.3 at 3.8 eV, 1.0 at 6.5 eV and 2.4 at 7.6 eV.", "The mean index rises by 0.5676 from 656 to 486 nm, for an Abbe number of 1.4, which doesn't count, since the crystal absorbs at or near those wavelengths.", "Sunlight (AM1.5G) offers 34.3 mA/cm² above the band gap of 1.36 eV, of which a film 500 nm thick on a mirror, with no reflection at its front, absorbs 18.5 by direct transitions. With only the radiative loss of a perfect absorber with that gap, a film's efficiency would be 17.8%. That is as uncertain as the absorption near the edge.", "The shift exceeds the gap that it corrects, so the strength of the absorption near the edge is uncertain. Where that absorption is strong, the index is uncertain too, even at long wavelengths. In a magnet one shift for all transitions is crude, and those within an ion's own shell, which colour many such crystals, are missing.", "A weaker band lies below the main absorption, and the onset at 1 per μm may be either's.", "The remaining notes are on the crystal's structure and ground state.", "Where a spin is spread over several atoms, as here, the gap in r²SCAN+rVV10 was typically about half of HSE06's in our tests."]}, "run_times": {"this_property": ["HSE06 single point with band energies (14 atoms, 16 k-points, bands at 5 k-points, spin-polarised): 89 s on 16 vCPUs (Intel Xeon).", "r²SCAN+rVV10 single point with independent-particle optics (14 atoms, 4×4×4 k-mesh, 159 bands, k·p interpolation between the k-points, spin-polarised): 92 s on 16 vCPUs (Intel Xeon).", "r²SCAN+rVV10 single point with independent-particle optics (14 atoms, 4×4×4 k-mesh, 1 k-point for the optics, 25 empty bands, spin-polarised): 74 s on 16 vCPUs (Intel Xeon).", "Together these used 68 vCPU-minutes."]}}